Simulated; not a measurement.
{"formula": "HfRh4Zn2Ge", "space_group": "P4/mmm", "property": "electric field gradients and quadrupole couplings", "method": {"name": "r²SCAN", "program": "dft", "known_error": "In our tests on 74 crystals, 83 quadrupole couplings of various elements lay typically 10% from the measured ones, and within 25% four times in five, though small ones can be far off."}, "notes": ["The gradients are for atoms at rest. Vzz is the tensor's principal value of largest size. A coupling is the size of eQVzz/h, for the isotope's tabulated quadrupole moment Q (Stone, IAEA, INDC(NDS)-0833, 2021). A site's number counts its element's sites in the structure's order.", "Spin–orbit coupling is left out, which can move the gradients at and beside Hf. In our tests it moved some heavy elements' by next to nothing, and Bi's in Bi₂Se₃ by over half."], "caution": "Some of these results are doubtful; see the notes after them.", "values": {"sites": {"Hf": {"Vzz_1e21_V_per_m2": 1.47, "asymmetry": 0.0, "isotope": "177Hf", "quadrupole_coupling_size_MHz": 120, "highest_NQR_line_MHz": 25.7}, "Rh": {"Vzz_1e21_V_per_m2": -2.6, "asymmetry": 0.43}, "Zn1": {"Vzz_1e21_V_per_m2": -2.48, "asymmetry": 0.0, "Vzz_axis": "along c", "isotope": "67Zn", "quadrupole_coupling_size_MHz": 7.33, "highest_NQR_line_MHz": 2.2}, "Zn2": {"Vzz_1e21_V_per_m2": 1.79, "asymmetry": 0.0, "Vzz_axis": "along c", "isotope": "67Zn", "quadrupole_coupling_size_MHz": 5.27, "highest_NQR_line_MHz": 1.58}, "Ge": {"Vzz_1e21_V_per_m2": -1.14, "asymmetry": 0.0, "isotope": "73Ge", "quadrupole_coupling_size_MHz": 5.4, "highest_NQR_line_MHz": 0.899}}}, "structure": {"cell": {"a": 4.211, "c": 6.417}, "sites": [["Hf", "1a", 0, 0, 0], ["Rh", "4i", 0, 0.5, 0.2664], ["Zn", "1b", 0, 0, 0.5], ["Zn", "1c", 0.5, 0.5, 0], ["Ge", "1d", 0.5, 0.5, 0.5]], "relaxed_in": "r²SCAN", "starting_structure": "a calculated one from the Open Quantum Materials Database"}, "ground_state": {"method": "r²SCAN", "program": "dft", "energy_above_hull_meV_per_atom": 0, "magnetic_order": "none"}, "notes_on_the_results": {"notes": ["At Hf, Rh and Ge, a coarser mesh of k-points may change the gradient by up to a quarter, or by 0.04 × 10²¹ V/m² where it is small."]}, "run_times": {"this_property": ["r²SCAN single point with electric field gradients (8 atoms, 3,528 k-points): 18 s on 16 vCPUs (AMD EPYC).", "r²SCAN single point with electric field gradients (8 atoms, 1,620 k-points): 28 s on 4 vCPUs (AMD EPYC).", "Together these used 6.7 vCPU-minutes."]}}